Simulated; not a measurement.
{"title": "PHC(CH₃)₃* → PC(CH₃)₃* + H*, at the two atoms of one dimer (Si–PHC(CH₃)₃ and Si–H) on Si₀.₅Ge₀.₅(001)-2×1, strained to the lattice of Si (−2.0%)", "sort": "decomposition of an adsorbed fragment", "process": "epitaxy on Si₀.₅Ge₀.₅ from the vapour, or its doping, pretreatment or contamination", "equation": "PHC(CH₃)₃* → PC(CH₃)₃* + H*", "surface": "Si₀.₅Ge₀.₅(001)-2×1, strained to the lattice of Si (−2.0%): rows of dimers, eight to a cell. It is clean but for the reacting site. The site is the two atoms of one dimer (Si and Si), of which the first bears PHC(CH₃)₃ and the second H. In the equation, * marks a group on the surface.", "series": [{"series": "decomposition of an adsorbed fragment, as the reaction changes (crystal: Si₀.₅Ge₀.₅; face: (001)-2×1; cover of the other sites: none; site: the two atoms of one dimer; other atom's group: H; strain: that of growth on Si)", "what_changes": "the reaction", "here": "PHC(CH₃)₃* → PC(CH₃)₃* + H*, at the two atoms of one dimer (Si–PHC(CH₃)₃ and Si–H)"}, {"series": "decomposition of an adsorbed fragment, as the crystal changes (reaction: PHC(CH₃)₃* → PC(CH₃)₃* + H*; face: (001)-2×1; cover of the other sites: none; other atom's group: H; strain: that of growth on Si; at the two atoms of one dimer (Si–PHC(CH₃)₃ and Si–H))", "what_changes": "the crystal", "here": "Si₀.₅Ge₀.₅"}], "method": {"slab": "The slab has 7 atomic layers, and was built, before its strain, at the weighted mean of the r²SCAN+rVV10 lattice constants of Si and Ge. Its atoms are in one fixed random arrangement, apart from the site's, and other arrangements would give other values. Its lowest two layers are held, as is the underside's ending of H. The top's reconstruction and cover were chosen, and weren't tested against others. For this record DFT relaxed all but the 64 held atoms of the slab's 160 (Ge₅₅Si₅₇PC₄H₄₃), in a periodic cell of 15.37 by 15.37 Å at 90° (2.36 nm²) that is 27.5 Å high.", "dft": "Plane-wave PAW DFT in our DFT code, with a cutoff of 510 eV (around which the plane waves fade out), the single k-point (0.25, 0.25), Gaussian smearing of 0.02 eV and a dipole correction. Structures were converged on r²SCAN+rVV10's own forces, to 0.03 eV/Å unless a doubt says otherwise, by our optimiser, in which a learned potential only chooses the next point. Each energy is then a single point with a search for lower electronic states, magnetic ones included. The values in HSE06-D3(BJ), rev-vdW-DF2 and RPBE are such single points on r²SCAN+rVV10's structures, and not those methods' own minima or saddles. RPBE has no dispersion term, so can put a state that dispersion binds, as it does a large adsorbed molecule, far too high.", "search": "Paths were searched with the potential PET-MAD (PET-MAD-S 1.6, learned from r²SCAN without spin), with D3(BJ) added. From 16 choices of reacting atoms it relaxed 102 poses with the bonds half made, tried to climb from 16 of them to saddles, and drove the bonds from 10 other starts, and found 15 paths, repeats included. The choices were of these sorts: the group's H moves to a surface Ge atom that is two bonds from its site, and its P atom bonds to a surface Si atom that is bonded to its site; the group's H moves to a surface Ge atom that is two bonds from its site, and its P atom bonds to a surface Si atom that is two bonds from its site; the group's H moves to a surface Ge atom that is two bonds from its site, and its P atom bonds to a surface Si atom that is three or more bonds from its site; the group's H moves to a surface Ge atom that is two bonds from its site, and its P atom bonds to a surface Ge atom that is three or more bonds from its site; the group's H moves to a surface Si atom that is two bonds from its site, and its P atom bonds to a surface Si atom that is bonded to its site; the group's H moves to a surface Si atom that is two bonds from its site, and its P atom bonds to a surface Ge atom that is two bonds from its site; the group's H moves to a surface Si atom that is two bonds from its site, and its P atom bonds to a surface Si atom that is three or more bonds from its site; the group's H moves to a surface Si atom that is two bonds from its site, and its P atom bonds to a surface Ge atom that is three or more bonds from its site; and 8 more. 4 of the lowest paths were then tried in DFT. The record gives one that runs downhill from the gas if there is one, and otherwise the lowest, preferring those without side reactions. Each saddle has a negative curvature in DFT, and was followed down on both sides. A lower path, or another reaction altogether, may exist.", "zero_point_terms": "They are harmonic, from the vibrations of 10 atoms at and around the reacting bonds, with all the others held. Each is for r²SCAN+rVV10's own states, and needn't suit a method whose value is between others.", "warnings": "The optimiser's points go through the program's interface for dynamics, which can warn of a trajectory's energy whenever the search jumps to an unrelated structure. A real change of electronic state at a given structure shows against its single point, and is then listed as a doubt."}, "known_errors": ["This sort of step missed our check against measurements. Against a barrier that we estimated from the measured lifetime of SiH₃ on Si(001) and an assumed prefactor, with zero-point terms added and the lowest of our mechanisms, r²SCAN+rVV10 was 0.34 eV too low (36% of its size). On the same structures the error was 0.34 eV (37%) in HSE06-D3(BJ), 0.53 eV (56%) in rev-vdW-DF2, 0.40 eV (43%) in RPBE.", "In 94 random steps of this kind, a second search with two to four times the tries found a path more than 0.1 eV lower, or one with no barrier, in 6, where barriers averaged 1.0 eV. Six slower ones hadn't ended, and neither search can find a mechanism that wasn't among its routes.", "On our structures, mostly of non-metals, VASP's single points repeated 133 of r²SCAN+rVV10's barriers to 0.008 eV on average (1% of their mean size), and 159 reaction energies to 0.012 eV (1%). A finer k-mesh moved such values by under 0.01 eV on average (under 1%), and by 0.17 eV at most.", "Energies are electronic ones, extrapolated to no smearing, with no zero-point, thermal or entropy terms and no spin–orbit coupling. They hold for this slab and coverage, and the slab's size wasn't varied for this case."], "doubts": ["Some of these results are doubtful; see the notes after them."], "reacting_bonds": {"site_and_mechanism": "the group's H moves to a surface Ge atom that is three or more bonds from its site, and its P atom bonds to a surface Si atom that is two bonds from its site", "bonds_to_form": ["H160–Ge16", "P146–Si15"], "bonds_to_break": ["P146–H160"]}, "outcome": "Two saddles were found on the path.", "values": [{"quantity": "barrier", "definition": "The energy of saddle 2 less that of the surface before the step. It's the path's largest rise from a minimum to a later saddle.", "eV": {"r²SCAN+rVV10": 1.01, "HSE06-D3(BJ)": 1.21, "rev-vdW-DF2": 0.95, "RPBE": 0.73}, "agreement": "The slab's 3 methods with dispersion span 0.26 eV, or 26% of r²SCAN+rVV10's value.", "zero_point_term_to_add_eV": {"r²SCAN+rVV10": -0.1}}, {"quantity": "reverse barrier", "definition": "The energy of saddle 2 less that of the path's end. It's the largest such rise on the way back from the path's end.", "eV": {"r²SCAN+rVV10": 1.16, "HSE06-D3(BJ)": 1.25, "rev-vdW-DF2": 1.03, "RPBE": 0.85}, "agreement": "The slab's 3 methods with dispersion span 0.22 eV, or 19% of r²SCAN+rVV10's value.", "zero_point_term_to_add_eV": {"r²SCAN+rVV10": -0.08}}, {"quantity": "reaction energy", "definition": "The energy of the path's end less that of the surface before the step. It's negative where the step releases energy. The product is the minimum in which this path ends, and may not be the lowest.", "eV": {"r²SCAN+rVV10": -0.15, "HSE06-D3(BJ)": -0.04, "rev-vdW-DF2": -0.08, "RPBE": -0.12}, "agreement": "The slab's 3 methods with dispersion agree on the sign, and span 0.11 eV, or 73% of r²SCAN+rVV10's value. RPBE, without dispersion, has the same sign as r²SCAN+rVV10.", "zero_point_term_to_add_eV": {"r²SCAN+rVV10": -0.02}}, {"quantity": "reaction energy to the lowest product found", "definition": "The same equation's energy, to the lowest product of a separate search over sites and conformers, which was built by rule and relaxed by DFT. No path to that product was calculated. This case's series take this value. Its route or site, before it relaxed: the group's P atom bridges to a Si atom of the next dimer along the row, and what it loses takes that dimer's other atom. In it Si15 is bonded to P146, Si27, Si31 and Ge16; Ge16 is bonded to H160, Ge28, Ge32 and Si15; P146 is bonded to C147, Si15 and Si11; H160 is bonded to Ge16.", "eV": {"r²SCAN+rVV10": -0.42, "HSE06-D3(BJ)": -0.32, "rev-vdW-DF2": -0.32, "RPBE": -0.58}, "agreement": "The slab's 3 methods with dispersion agree on the sign, and span 0.10 eV, or 24% of r²SCAN+rVV10's value. RPBE, without dispersion, has the same sign as r²SCAN+rVV10."}], "rate_constants": {"about": "log₁₀ of rates in s⁻¹ over one saddle at one site, by harmonic transition-state theory. Each takes its method's energies, and r²SCAN+rVV10's quantum vibrations of the atoms that the zero-point terms cover, with those under 50 cm⁻¹ raised to that. The spread is that of the methods with dispersion. It isn't the whole error, since tunnelling, other paths, anharmonic motion and the other atoms' entropy are left out. None is given where a barrier is too low for the theory, or from a molecule that the method binds by under 3kT. They haven't been checked against measurements, and aren't rates of growth or etching.", "tables": [{"of": "From the surface before the step over saddle 2.", "rates": [{"celsius": 400, "log10_per_second": {"r²SCAN+rVV10": 5.8, "HSE06-D3(BJ)": 4.3, "rev-vdW-DF2": 6.2, "RPBE": 7.9}, "spread_in_decades": 1.9}, {"celsius": 600, "log10_per_second": {"r²SCAN+rVV10": 7.4, "HSE06-D3(BJ)": 6.2, "rev-vdW-DF2": 7.7, "RPBE": 9.0}, "spread_in_decades": 1.5}, {"celsius": 800, "log10_per_second": {"r²SCAN+rVV10": 8.4, "HSE06-D3(BJ)": 7.5, "rev-vdW-DF2": 8.7, "RPBE": 9.7}, "spread_in_decades": 1.2}, {"celsius": 1000, "log10_per_second": {"r²SCAN+rVV10": 9.1, "HSE06-D3(BJ)": 8.3, "rev-vdW-DF2": 9.4, "RPBE": 10.3}, "spread_in_decades": 1.1}]}, {"of": "Backwards from the path's end over saddle 2.", "rates": [{"celsius": 400, "log10_per_second": {"r²SCAN+rVV10": 4.9, "HSE06-D3(BJ)": 4.2, "rev-vdW-DF2": 5.8, "RPBE": 7.2}, "spread_in_decades": 1.6}, {"celsius": 600, "log10_per_second": {"r²SCAN+rVV10": 6.8, "HSE06-D3(BJ)": 6.2, "rev-vdW-DF2": 7.5, "RPBE": 8.6}, "spread_in_decades": 1.3}, {"celsius": 800, "log10_per_second": {"r²SCAN+rVV10": 8.0, "HSE06-D3(BJ)": 7.5, "rev-vdW-DF2": 8.6, "RPBE": 9.4}, "spread_in_decades": 1.1}, {"celsius": 1000, "log10_per_second": {"r²SCAN+rVV10": 8.8, "HSE06-D3(BJ)": 8.4, "rev-vdW-DF2": 9.3, "RPBE": 10.0}, "spread_in_decades": 0.9}]}]}, "notes": ["Some of this surface's bare mixed dimers have Si up, as a row's tilts were started alternating. ", "HSE06-D3(BJ)'s values are less sure, since the program warned of the surface before the step, saddle 1, saddle 2 and the path's end (dispersion reference change)."], "states": {"about": "All of these are r²SCAN+rVV10's, unless a key names another method. An atom's number is its place in the cell, and a bonded neighbour is any atom within about 1.3 times the sum of the covalent radii, which at a saddle can be a mere contact. Energies count from the surface before the step, with any arriving gas far away. An imaginary wavenumber is from DFT's curvature along a direction that the optimiser's model gave, so its size is a lower limit. Stiff vibrations are the harmonic ones above 1300 cm⁻¹, of the atoms around the reacting bonds alone. Bader's charges are left out where their basins were doubtful, and on a slab with covalent bonds between like atoms, where their signs can mislead. Löwdin's are on another scale, and are too positive by the electrons that their orbitals miss, as their mean shows. A slab's gap and edges are those of the whole thin slab at its k-points, surface states and underside included, so they aren't the material's own. Those points omit Γ, so they can overstate even the slab's gap, and serve only to compare states. The dipole is the whole cell's, and is positive where its positive end is on top.", "in_order": [{"state": "the surface before the step", "is": "a minimum", "energy_eV": 0.0, "lengths_Å": {"H160–Ge16": 6.06, "P146–Si15": 4.03, "P146–H160": 1.43}, "stiff_vibrations_per_cm": [2341], "bonded_neighbours_Å": {"Si15": "Si31 2.38, Si27 2.39, Ge16 2.38", "Ge16": "Si15 2.38, Ge28 2.41, Ge32 2.41", "P146": "H160 1.43, C147 1.89, Si11 2.26", "H160": "P146 1.43"}, "loewdin_charges_e": {"Si15": -0.11, "Ge16": 0.2, "P146": 0.14, "H160": 0.02, "mean of all atoms": 0.03}, "gap_eV": {"r²SCAN+rVV10": 0.79, "HSE06-D3(BJ)": 1.18}, "band_edges_from_the_vacuum_eV": {"r²SCAN+rVV10": {"highest_filled": -5.08, "lowest_empty": -4.29}, "HSE06-D3(BJ)": {"highest_filled": -5.24, "lowest_empty": -4.06}}, "dipole_e_Å": 0.01}, {"state": "the path's start", "is": "a minimum", "energy_eV": 0.02, "lengths_Å": {"H160–Ge16": 5.82, "P146–Si15": 4.42, "P146–H160": 1.42}}, {"state": "saddle 1", "is": "a saddle", "energy_eV": 0.28, "lengths_Å": {"H160–Ge16": 4.09, "P146–Si15": 3.11, "P146–H160": 1.42}, "angles_deg": {"P146–H160–Ge16": 81, "H160–P146–Si15": 115}, "imaginary_wavenumber_per_cm": 63, "stiff_vibrations_per_cm": [2362], "bonded_neighbours_Å": {"Si15": "Si27 2.33, Si31 2.36, Ge16 2.46", "Ge16": "Si15 2.46, Ge28 2.51, Ge32 2.52", "P146": "H160 1.42, C147 1.88, Si11 2.30", "H160": "P146 1.42"}, "loewdin_charges_e": {"Si15": 0.24, "Ge16": -0.14, "P146": 0.24, "H160": 0.03, "mean of all atoms": 0.03}, "gap_eV": {"r²SCAN+rVV10": 0.78, "HSE06-D3(BJ)": 1.17}, "dipole_e_Å": 0.26}, {"state": "intermediate 1", "is": "a minimum", "energy_eV": 0.07, "lengths_Å": {"H160–Ge16": 3.43, "P146–Si15": 2.4, "P146–H160": 1.42}}, {"state": "saddle 2", "is": "a saddle", "energy_eV": 1.01, "lengths_Å": {"H160–Ge16": 1.81, "P146–Si15": 2.3, "P146–H160": 1.85}, "angles_deg": {"P146–H160–Ge16": 119, "H160–P146–Si15": 78}, "imaginary_wavenumber_per_cm": 958, "bonded_neighbours_Å": {"Si15": "P146 2.30, Si27 2.31, Si31 2.35, Ge16 2.42", "Ge16": "H160 1.81, Si15 2.42, Ge28 2.46, Ge32 2.48", "P146": "C147 1.87, Si15 2.30, Si11 2.36", "H160": "Ge16 1.81"}, "loewdin_charges_e": {"Si15": 0.07, "Ge16": -0.07, "P146": 0.29, "H160": 0.01, "mean of all atoms": 0.03}, "gap_eV": {"r²SCAN+rVV10": 0.7, "HSE06-D3(BJ)": 1.06}, "dipole_e_Å": 0.37}, {"state": "the path's end", "is": "a minimum", "energy_eV": -0.15, "lengths_Å": {"H160–Ge16": 1.54, "P146–Si15": 2.38, "P146–H160": 3.66}, "stiff_vibrations_per_cm": [2062], "bonded_neighbours_Å": {"Si15": "Si27 2.32, Si31 2.42, P146 2.38, Ge16 2.44", "Ge16": "H160 1.54, Ge28 2.42, Ge32 2.43, Si15 2.44", "P146": "C147 1.89, Si11 2.37, Si15 2.38", "H160": "Ge16 1.54"}, "loewdin_charges_e": {"Si15": 0.1, "Ge16": 0.09, "P146": 0.1, "H160": -0.01, "mean of all atoms": 0.03}, "gap_eV": {"r²SCAN+rVV10": 0.79, "HSE06-D3(BJ)": 1.18}, "dipole_e_Å": 0.11}]}, "structures": {"about": "Positions in Å of the reacting groups and the atoms that hold them, with the vacuum along +z. The slab is periodic in its plane, so two bonded atoms may be printed a cell apart. The minima and saddles are r²SCAN+rVV10's.", "the path's start": "Si11 8.46 7.74 15.36; Si15 8.86 11.53 14.85; Ge16 11.12 11.59 15.66; Si27 7.85 9.60 14.04; Ge28 11.46 9.70 14.04; Si31 7.82 13.43 14.02; Ge32 11.43 13.48 14.03; P146 8.10 8.12 17.55; C147 6.27 7.80 17.91; H160 8.62 6.86 17.97", "saddle 1": "Si11 8.50 7.85 15.25; Si15 8.75 11.38 15.04; Ge16 11.11 11.54 15.70; Si27 7.89 9.59 13.82; Ge28 11.47 9.74 13.99; Si31 7.81 13.34 14.12; Ge32 11.40 13.44 14.06; P146 8.05 9.15 17.09; C147 6.59 8.44 18.05; H160 9.09 8.82 17.99", "saddle 2": "Si11 8.48 7.96 15.31; Si15 8.45 11.35 15.10; Ge16 10.85 11.54 15.45; Si27 7.89 9.58 13.73; Ge28 11.46 9.68 13.96; Si31 7.77 13.38 14.13; Ge32 11.44 13.53 14.08; P146 8.60 9.79 16.79; C147 7.65 9.83 18.40; H160 10.27 10.57 16.86", "the path's end": "Si11 8.49 7.98 15.33; Si15 8.46 11.23 15.31; Ge16 10.87 11.52 15.25; Si27 7.92 9.59 13.75; Ge28 11.50 9.62 13.91; Si31 7.79 13.28 14.20; Ge32 11.41 13.55 14.02; P146 8.33 9.61 17.04; C147 6.63 9.45 17.84; H160 11.47 11.47 16.67"}, "notes_on_the_results": {"doubts": ["The program warned of the lowest product in HSE06-D3(BJ) (dispersion reference change)."]}, "run_times": ["relaxations with the learned potential PET-MAD and D3(BJ) (160 atoms): 59 s on 8 vCPUs (Intel Xeon).", "r²SCAN+rVV10 relaxation in our DFT code, with the learned potential PET-MAD choosing the steps, 16 runs (160 atoms): 106 to 904 s each on 16 vCPUs (AMD EPYC, Intel Xeon).", "r²SCAN+rVV10 single point in our DFT code, with a search for lower electronic states, 21 runs (160 atoms): 256 to 706 s each on 16 vCPUs (AMD EPYC, Intel Xeon).", "search for the step's paths with the learned potential PET-MAD and D3(BJ) (160 atoms): 3,316 s on 16 vCPUs (AMD EPYC).", "r²SCAN+rVV10 search for saddles and their ends in our DFT code, with the learned potential PET-MAD choosing the steps (160 atoms): 5,876 s on 16 vCPUs (Intel Xeon).", "rev-vdW-DF2 single point in our DFT code, with a search for lower electronic states, 2 runs (160 atoms): 114 to 117 s each on 16 vCPUs (AMD EPYC).", "RPBE single point in our DFT code, with a search for lower electronic states, 2 runs (160 atoms): 187 to 430 s each on 16 vCPUs (Intel Xeon).", "HSE06-D3(BJ) single point in our DFT code, with a search for lower electronic states, 2 runs (160 atoms): 35 to 36 s each on one H100.", "rev-vdW-DF2 single points on 3 structures in our DFT code, with a search for lower electronic states (160 atoms): 555 s on 16 vCPUs (AMD EPYC).", "RPBE single points on 3 structures in our DFT code, with a search for lower electronic states (160 atoms): 1,153 s on 16 vCPUs (Intel Xeon).", "HSE06-D3(BJ) single points on 3 structures in our DFT code, with a search for lower electronic states (160 atoms): 103 s on one H100.", "r²SCAN+rVV10 force constants by finite differences in our DFT code, 4 runs (160 atoms): 1,011 to 1,314 s each on 16 vCPUs (AMD EPYC).", "search for the lowest product with the learned potential PET-MAD and D3(BJ) (160 atoms): 841 s on 16 vCPUs (AMD EPYC)."]}